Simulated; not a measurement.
{"formula": "MgZn7Se8", "space_group": "F-43m", "property": "a dopant's or impurity's charge states, levels and formation energy", "of": {"defect": "P on Zn's site", "site": ["Zn", "24g", 0.0001, 0.25, 0.25]}, "series": ["Guests on Zn's site in MgZn7Se8 (F-43m)", "P on Zn's site in different crystals"], "results": {"r²SCAN": {"method": {"name": "r²SCAN supercell at one k-point, searched from several starting structures in PBEsol, corrected for its size, and set against HSE06's band edges, with the energies of the states that are stable or nearly so from a larger supercell of 128 atoms", "program": "VASP 6.6.1 for the supercells and the alignment of the band edges, and our DFT code for the host's permittivities, gap in HSE06 and competing phases, with our own scripts for the search, the relaxations and the size correction", "known_error": "As it's run here, against 16 measured levels of s and p elements on a site (12 in Si or Ge), this method was 0.09 eV off on average, or 7% of the gap (34% at worst), where guessing mid-gap is 31% off. That passed our mark. It gave no value for 2 more. The tests of the method as it's run here weren't blind: the calculation, and our rules for which values count, were refined after results on those cases had been seen, though nothing was fitted to them. Formation energies were checked only for 8 interstitial 3d metals in Si, and were 0.43 eV (16%) from measured ones on average, and mostly too low.", "formation_energies": "They are VASP's, all raised by 0.03 eV, which is our DFT code's difference from it on single points at a charge of +1, each with its own elements. That is because VASP's PAW files here are lighter."}, "values": {"host_band_gap_in_HSE06_eV": 2.5, "stable_charges": [3, 2, 1, 0, -1], "transition_levels": [{"charges": "+3/+2", "above_valence_band_eV": 0.19, "below_conduction_band_eV": 2.3}, {"charges": "+2/+1", "above_valence_band_eV": 0.38, "below_conduction_band_eV": 2.12}, {"charges": "+1/0", "above_valence_band_eV": 1.6, "below_conduction_band_eV": 0.9}, {"charges": "0/-1", "above_valence_band_eV": 2.03, "below_conduction_band_eV": 0.47}], "formation_energy_with_fermi_level_at_valence_band_top_eV": {"+3": 0.42, "+2": 0.61, "+1": 0.99, "0": 2.59, "-1": 4.62}, "formation_energy_with_fermi_level_in_mid_gap_eV": 2.24, "growth_for_these_energies": {"favours_the_defect": "most", "chemical_potentials_from_elements_at_0_K_eV": {"P": 0.0, "Zn": -1.35}, "in_equilibrium_with": ["the phases into which the crystal would decompose, in its place", "elemental P", "solid Mg₂P₂Se₆ from the Materials Project", "solid ZnSe from the Materials Project", "solid MgSe from the Materials Project"]}, "unpaired_electrons": {"+3": 0, "+2": 1, "+1": 0, "0": 1, "-1": 0}, "capture_of_a_carrier": {"charge_before": 0, "captures": "hole", "zero_phonon_line_eV": 1.6, "relaxation_energy_eV": 0.83, "mean_phonon_energy_meV": 12, "huang_rhys_factor": 70.6, "classical_barrier_to_nonradiative_capture_eV": 0.18, "emission_peak_if_radiative_eV": 0.77, "emission_width_at_300_K_eV": 0.49}}, "bader_charges": {"method": "Bader's partition of r²SCAN's density in our DFT code, on VASP's structures and spins, in units of e. They are usually much smaller than formal charges.", "by_the_cell's_charge": {"+3": {"guest": 0.54, "atom_that_it_replaces": 0.84, "nearest_neighbours": [{"element": "Se", "count": 4, "mean_charge": -0.53, "in_the_perfect_crystal": -0.94}]}, "+2": {"guest": 0.48, "atom_that_it_replaces": 0.84, "nearest_neighbours": [{"element": "Se", "count": 4, "mean_charge": -0.63, "in_the_perfect_crystal": -0.94}]}, "+1": {"guest": 0.48, "atom_that_it_replaces": 0.84, "nearest_neighbours": [{"element": "Se", "count": 4, "mean_charge": -0.74, "in_the_perfect_crystal": -0.94}]}, "0": {"guest": 0.3, "atom_that_it_replaces": 0.84, "nearest_neighbours": [{"element": "Se", "count": 3, "mean_charge": -0.81, "in_the_perfect_crystal": -0.97}]}, "−1": {"guest": 0.06, "atom_that_it_replaces": 0.84, "nearest_neighbours": [{"element": "Zn", "count": 1, "mean_charge": 0.76, "in_the_perfect_crystal": 0.84}, {"element": "Se", "count": 3, "mean_charge": -0.84, "in_the_perfect_crystal": -0.97}]}}}, "second_code": {"method": "Our DFT code repeated the stable states in r²SCAN as single points on VASP's structures and spins, with its own PAW files and its own energies of the elements. It then searched each for a lower electronic state, with the spin free and the atoms held. The structures, the band edges, any change in a larger supercell and any hydrogen-like estimate are taken from the first calculation, so those aren't checked.", "levels_above_valence_band": {"(+3/+2)": {"VASP_eV": 0.19, "dft_eV": 0.2, "difference_as_percent_of_the_gap": 0.4}, "(+2/+1)": {"VASP_eV": 0.38, "dft_eV": 0.39, "difference_as_percent_of_the_gap": 0.6}, "(+1/0)": {"VASP_eV": 1.6, "dft_eV": 1.62, "difference_as_percent_of_the_gap": 0.9}, "(0/−1)": {"VASP_eV": 2.03, "dft_eV": 2.02, "difference_as_percent_of_the_gap": -0.4}}, "formation_energy_from_the_elements_in_mid_gap": {"VASP_eV": 3.55, "dft_eV": 3.58, "difference_as_percent": 0.8}, "search_by_charge": {"+3": "It found no state more than 0.05 eV lower.", "+2": "It found no state more than 0.05 eV lower.", "+1": "It found no state more than 0.05 eV lower.", "0": "It found no state more than 0.05 eV lower.", "−1": "It found no state more than 0.05 eV lower."}}, "g0w0": {"method": "Our DFT code ran G₀W₀ from r²SCAN, without spin–orbit coupling, on the host's own cell, with a k-mesh of 2×2×2, and on the defect's closed shells, with the supercell's 64 sites and one k-point. A closed shell's quasiparticle gives the level with the atoms held, and our own code corrects that for the cell's size, taking its charge as a point. VASP's energy of the relaxation that follows is added where an electron leaves, and subtracted where one arrives. A level that takes several electrons at once is the mean of its steps. These levels weren't converged in the cell's size or checked against measurements, and a d or f level can depend strongly on the functional from which G₀W₀ starts.", "host's_gap_eV": 2.88, "levels": {"(+3/+2)": {"r²SCAN's_level_as_percent_of_HSE06's_gap": 8, "G₀W₀'s_level_above_its_valence_band_eV": 0.48, "as_percent_of_its_gap": 17, "steps": [{"from_charge": 3, "to_charge": 2, "G₀W₀'s_level_with_the_atoms_held_eV": 1.15, "r²SCAN's_relaxation_energy_eV": 0.61, "change_in_a_larger_supercell_eV": -0.06}]}, "(+2/+1)": {"r²SCAN's_level_as_percent_of_HSE06's_gap": 15, "G₀W₀'s_level_above_its_valence_band_eV": 0.55, "as_percent_of_its_gap": 19, "steps": [{"from_charge": 1, "to_charge": 2, "G₀W₀'s_level_with_the_atoms_held_eV": 0.27, "r²SCAN's_relaxation_energy_eV": 0.33, "change_in_a_larger_supercell_eV": -0.05}]}, "(+1/0)": {"r²SCAN's_level_as_percent_of_HSE06's_gap": 64, "G₀W₀'s_level_above_its_valence_band_eV": 1.92, "as_percent_of_its_gap": 67, "steps": [{"from_charge": 1, "to_charge": 0, "G₀W₀'s_level_with_the_atoms_held_eV": 2.79, "r²SCAN's_relaxation_energy_eV": 0.97, "change_in_a_larger_supercell_eV": 0.1}]}, "(0/−1)": {"r²SCAN's_level_as_percent_of_HSE06's_gap": 81, "G₀W₀'s_level_above_its_valence_band_eV": 2.19, "as_percent_of_its_gap": 76, "steps": [{"from_charge": -1, "to_charge": 0, "G₀W₀'s_level_with_the_atoms_held_eV": 1.42, "r²SCAN's_relaxation_energy_eV": 0.75, "change_in_a_larger_supercell_eV": 0.02}]}}}}, "HSE06": {"method": {"name": "HSE06 supercell at one k-point, with the atoms relaxed from where r²SCAN left them after a search in PBEsol, and corrected for its size, with r²SCAN's changes of energy in a larger supercell of 128 atoms", "program": "Our DFT code, after the semilocal runs in VASP 6.6.1, with our own scripts for the search, the relaxations and the size correction", "known_error": "As it's run here, against 18 measured levels of s and p elements on a site (13 in Si or Ge), this method was 0.08 eV off on average, or 9% of the gap (36% at worst), and mostly too high, where guessing mid-gap is 32% off. That passed our mark. The tests of the method as it's run here weren't blind: the calculation, and our rules for which values count, were refined after results on those cases had been seen, though nothing was fitted to them."}, "values": {"host_band_gap_eV": 2.5, "stable_charges": [3, 2, 1, 0, -1], "transition_levels": [{"charges": "+3/+2", "above_valence_band_eV": 0.33, "below_conduction_band_eV": 2.17}, {"charges": "+2/+1", "above_valence_band_eV": 0.44, "below_conduction_band_eV": 2.05}, {"charges": "+1/0", "above_valence_band_eV": 1.68, "below_conduction_band_eV": 0.82}, {"charges": "0/-1", "above_valence_band_eV": 2.04, "below_conduction_band_eV": 0.45}], "capture_of_a_carrier": {"charge_before": 0, "captures": "hole", "zero_phonon_line_eV": 1.68, "relaxation_energy_eV": 0.95, "mean_phonon_energy_meV": 13, "huang_rhys_factor": 72.7, "classical_barrier_to_nonradiative_capture_eV": 0.14, "emission_peak_if_radiative_eV": 0.73, "emission_width_at_300_K_eV": 0.53}}}, "DD-RSH-CAM": {"method": {"name": "DD-RSH-CAM supercell at one k-point, with the atoms relaxed from where r²SCAN left them after a search in PBEsol, and corrected for its size, with r²SCAN's changes of energy in a larger supercell of 128 atoms", "program": "Our DFT code, after the semilocal runs in VASP 6.6.1, with our own scripts for the search, the relaxations and the size correction", "known_error": "As it's run here, against 16 measured levels of s and p elements on a site (13 in Si or Ge), this method was 0.10 eV off on average, or 10% of the gap (42% at worst), and mostly too high, where guessing mid-gap is 31% off. That passed our mark. It gave no value for 2 more. The tests of the method as it's run here weren't blind: the calculation, and our rules for which values count, were refined after results on those cases had been seen, though nothing was fitted to them."}, "values": {"host_band_gap_eV": 3.2, "stable_charges": [3, 2, 1, 0, -1], "transition_levels": [{"charges": "+3/+2", "above_valence_band_eV": 0.68, "below_conduction_band_eV": 2.52}, {"charges": "+2/+1", "above_valence_band_eV": 0.81, "below_conduction_band_eV": 2.39}, {"charges": "+1/0", "above_valence_band_eV": 2.03, "below_conduction_band_eV": 1.18}, {"charges": "0/-1", "above_valence_band_eV": 2.49, "below_conduction_band_eV": 0.72}], "capture_of_a_carrier": {"charge_before": 0, "captures": "hole", "zero_phonon_line_eV": 2.03, "relaxation_energy_eV": 1.0, "mean_phonon_energy_meV": 13, "huang_rhys_factor": 75.3, "classical_barrier_to_nonradiative_capture_eV": 0.26, "emission_peak_if_radiative_eV": 1.03, "emission_width_at_300_K_eV": 0.54}}}}, "agreement": "The functionals r²SCAN, HSE06 and DD-RSH-CAM agree that this defect can turn positive (a donor level) or negative (an acceptor level), and that it is stable at a charge of +3, +2, +1, 0 and −1. A level counts here however deep it is, and needn't dope the crystal. Of the levels that can be compared, (+3/+2) differs most: r²SCAN, HSE06 and DD-RSH-CAM put it 8%, 13% and 21% of the way up their gaps, and differ by 13% of the gap. These results aren't independent: the hybrids start from r²SCAN's structures and spins, or from each other's, and try no other charge, and r²SCAN takes HSE06's band edges.", "formation_energy_from_the_elements_in_mid_gap": {"about": "The guest comes from its element at 0 K, and any atom that it replaces returns to its own, so no compound limits their chemical potentials. The Fermi level is in the middle of HSE06's gap, and each method has its own lowest charge there. The elements have r²SCAN's structures and magnetic orders in each method, but for weak moments and moves worth under 0.05 eV, and any change that r²SCAN found in a larger supercell is added in each. Unless it's noted otherwise, the r²SCAN and rev-vdW-DF2 values are VASP's, shifted by our DFT code's difference from it on single points in r²SCAN. The HSE06 value comes from the same code and supercells as its levels, with no dispersion forces. The rev-vdW-DF2 value comes from single points in VASP on r²SCAN's structures and spins, at each charge within 0.5 eV of the lowest in r²SCAN. HSE06's and rev-vdW-DF2's formation energies haven't been checked against measurements.", "r²SCAN": {"program": "VASP, shifted towards our DFT code", "charge": 1, "energy_eV": 3.58}, "HSE06": {"program": "our DFT code", "charge": 1, "energy_eV": 3.73, "by_charge_with_fermi_level_at_valence_band_top_eV": {"+3": 1.71, "+2": 2.04, "+1": 2.48, "0": 4.16, "−1": 6.2}}, "rev-vdW-DF2": {"program": "VASP, shifted towards our DFT code", "charge": 1, "energy_eV": 3.05}, "agreement": {"on_the_sign": "they agree", "spread_eV": 0.68, "spread_as_percent_of_the_mean_size": 20}}, "explaining_quantities": {"about": "These are for the first supercell, and the charges that came out stable, except those whose energy is only an estimate. Each functional relaxes from the last one's structure, and stops once it's predicted to gain under 8 meV more (16 in r²SCAN, after its first step), so distances may be a few hundredths of an Å off its own minimum, or still the last one's. One k-point can split bonds that should be equal, by as much as 6% for a soft centre in a narrow gap, and so a splitting of that size doesn't show a real distortion. A guest's move off its site may be false too. Orbitals are Kohn–Sham ones at the supercell's one k-point, which misses the band edges, and count from that functional's own valence-band top with no correction for the cell's charge, so they aren't transition levels. The nearest atoms needn't all be bonded.", "host_band_edges_on_r²SCAN's_structure_with_the_mean_potentials_aligned": {"r²SCAN": {"valence_band_top_eV": 0.0, "conduction_band_bottom_eV": 1.95}, "HSE06": {"valence_band_top_eV": -0.34, "conduction_band_bottom_eV": 2.16}}, "host_static_permittivity_in_r²SCAN_principal_values": [9.2, 9.2, 9.2], "r²SCAN": {"moments_and_shares": "within VASP's atomic spheres", "nearest_atoms_of_the_replaced_atom_Å": {"Se": [2.45, 2.45, 2.47, 2.47]}, "by_charge": {"+3": {"nearest_atoms_Å": {"Se": [2.26, 2.26, 2.27, 2.27]}, "guest_off_its_site_Å": 0.02, "largest_move_of_a_host_atom_Å": 0.2, "the_cell's_moment_μB": 0, "highest_filled_orbital": {"eV": -0.27, "percent_on_the_guest": 0}, "lowest_empty_orbital": {"eV": 1.02, "percent_on_the_guest": 23}}, "+2": {"nearest_atoms_Å": {"Se": [2.37, 2.37, 2.37, 2.53]}, "guest_off_its_site_Å": 0.01, "largest_move_of_a_host_atom_Å": 0.16, "the_cell's_moment_μB": 1, "moment_on_the_guest_μB": 0.13, "highest_filled_orbital": {"eV": 0.24, "percent_on_the_guest": 18}, "lowest_empty_orbital": {"eV": 0.75, "percent_on_the_guest": 19}}, "+1": {"nearest_atoms_Å": {"Se": [2.46, 2.49, 2.5, 2.68]}, "guest_off_its_site_Å": 0.06, "largest_move_of_a_host_atom_Å": 0.23, "the_cell's_moment_μB": 0, "highest_filled_orbital": {"eV": 0.36, "percent_on_the_guest": 16}, "lowest_empty_orbital": {"eV": 2.13, "percent_on_the_guest": 39}}, "0": {"nearest_atoms_Å": {"Se": [2.44, 2.44, 2.65, 3.13]}, "guest_off_its_site_Å": 0.77, "largest_move_of_a_host_atom_Å": 0.29, "the_cell's_moment_μB": 1, "moment_on_the_guest_μB": 0.34, "highest_filled_orbital": {"eV": 0.72, "percent_on_the_guest": 38}, "lowest_empty_orbital": {"eV": 1.94, "percent_on_the_guest": 53}}, "-1": {"nearest_atoms_Å": {"Zn": [2.37], "Se": [2.46, 2.47, 2.73]}, "guest_off_its_site_Å": 0.87, "largest_move_of_a_host_atom_Å": 1.08, "the_cell's_moment_μB": 0, "highest_filled_orbital": {"eV": 0.98, "percent_on_the_guest": 28}, "lowest_empty_orbital": {"eV": 2.79, "percent_on_the_guest": 34}}}}, "HSE06": {"moments_and_shares": "Hirshfeld's and Voronoi's, in our DFT code", "nearest_atoms_of_the_replaced_atom_Å": {"Se": [2.45, 2.45, 2.47, 2.47]}, "by_charge": {"+3": {"nearest_atoms_Å": {"Se": [2.25, 2.25, 2.25, 2.26]}, "guest_off_its_site_Å": 0.0, "largest_move_of_a_host_atom_Å": 0.22, "the_cell's_moment_μB": 0, "highest_filled_orbital": {"eV": -0.31, "percent_on_the_guest": 0}, "lowest_empty_orbital": {"eV": 1.75, "percent_on_the_guest": 16}}, "+2": {"nearest_atoms_Å": {"Se": [2.34, 2.34, 2.34, 2.52]}, "guest_off_its_site_Å": 0.01, "largest_move_of_a_host_atom_Å": 0.15, "the_cell's_moment_μB": 1, "moment_on_the_guest_μB": 0.14, "highest_filled_orbital": {"eV": 0.47, "percent_on_the_guest": 16}, "lowest_empty_orbital": {"eV": 1.41, "percent_on_the_guest": 15}}, "+1": {"nearest_atoms_Å": {"Se": [2.41, 2.44, 2.45, 2.68]}, "guest_off_its_site_Å": 0.08, "largest_move_of_a_host_atom_Å": 0.24, "the_cell's_moment_μB": 0, "highest_filled_orbital": {"eV": 0.56, "percent_on_the_guest": 14}, "lowest_empty_orbital": {"eV": 2.78, "percent_on_the_guest": 38}}, "0": {"nearest_atoms_Å": {"Se": [2.41, 2.41, 2.61, 3.06]}, "guest_off_its_site_Å": 0.75, "largest_move_of_a_host_atom_Å": 0.26, "the_cell's_moment_μB": 1, "moment_on_the_guest_μB": 0.6, "highest_filled_orbital": {"eV": 0.78, "percent_on_the_guest": 37}, "lowest_empty_orbital": {"eV": 2.48, "percent_on_the_guest": 54}}, "-1": {"nearest_atoms_Å": {"Zn": [2.4], "Se": [2.43, 2.43, 2.74]}, "guest_off_its_site_Å": 0.85, "largest_move_of_a_host_atom_Å": 1.06, "the_cell's_moment_μB": 0, "highest_filled_orbital": {"eV": 1.06, "percent_on_the_guest": 29}, "lowest_empty_orbital": {"eV": 3.43, "percent_on_the_guest": 1}}}}, "DD-RSH-CAM": {"moments_and_shares": "Hirshfeld's and Voronoi's, in our DFT code", "nearest_atoms_of_the_replaced_atom_Å": {"Se": [2.46, 2.46, 2.47, 2.47]}, "by_charge": {"+3": {"nearest_atoms_Å": {"Se": [2.24, 2.24, 2.24, 2.24]}, "guest_off_its_site_Å": 0.02, "largest_move_of_a_host_atom_Å": 0.23, "the_cell's_moment_μB": 0, "highest_filled_orbital": {"eV": -0.31, "percent_on_the_guest": 0}, "lowest_empty_orbital": {"eV": 2.29, "percent_on_the_guest": 16}}, "+2": {"nearest_atoms_Å": {"Se": [2.32, 2.33, 2.33, 2.52]}, "guest_off_its_site_Å": 0.02, "largest_move_of_a_host_atom_Å": 0.17, "the_cell's_moment_μB": 1, "moment_on_the_guest_μB": 0.14, "highest_filled_orbital": {"eV": 0.61, "percent_on_the_guest": 17}, "lowest_empty_orbital": {"eV": 1.97, "percent_on_the_guest": 16}}, "+1": {"nearest_atoms_Å": {"Se": [2.4, 2.44, 2.44, 2.65]}, "guest_off_its_site_Å": 0.09, "largest_move_of_a_host_atom_Å": 0.22, "the_cell's_moment_μB": 0, "highest_filled_orbital": {"eV": 0.7, "percent_on_the_guest": 14}, "lowest_empty_orbital": {"eV": 3.37, "percent_on_the_guest": 37}}, "0": {"nearest_atoms_Å": {"Se": [2.41, 2.41, 2.62, 3.06]}, "guest_off_its_site_Å": 0.78, "largest_move_of_a_host_atom_Å": 0.26, "the_cell's_moment_μB": 1, "moment_on_the_guest_μB": 0.6, "highest_filled_orbital": {"eV": 0.88, "percent_on_the_guest": 36}, "lowest_empty_orbital": {"eV": 3.04, "percent_on_the_guest": 53}}, "-1": {"nearest_atoms_Å": {"Se": [2.42, 2.42, 2.72], "Zn": [2.43]}, "guest_off_its_site_Å": 0.86, "largest_move_of_a_host_atom_Å": 1.02, "the_cell's_moment_μB": 0, "highest_filled_orbital": {"eV": 1.26, "percent_on_the_guest": 31}, "lowest_empty_orbital": {"eV": 4.09, "percent_on_the_guest": 31}}}}}, "structure": {"host": {"relaxed_in": "r²SCAN", "relaxed_by": "our DFT code", "cell": {"a": 11.404}, "sites": [["Mg", "4a", 0, 0, 0], ["Zn", "4b", 0.5, 0.5, 0.5], ["Zn", "24g", 0.0001, 0.25, 0.25], ["Se", "16e", 0.128, 0.128, 0.128], ["Se", "16e", 0.6251, 0.6251, 0.6251]], "starting_structure": "an ordered model of a disordered alloy, made by putting other elements into a structure from the Materials Project or the Crystallography Open Database and relaxing it with the learned potential PET-OMat"}, "defect_in_r²SCAN": {"supercell_vectors_Å": [[0.0, 11.404, 0.0], [-11.404, 0.0, 0.0], [0.0, 0.0, 11.404]], "the_16_nearest_atoms_from_the_guest_by_charge_Å": {"+3": [["Se", 1.38, -1.26, -1.28], ["Se", 1.38, 1.28, 1.26], ["Se", -1.3, -1.31, 1.32], ["Se", -1.28, 1.33, -1.32], ["Mg", -0.03, -2.86, -2.88], ["Mg", -0.03, 2.88, 2.87], ["Zn", -2.89, 2.93, 0.12], ["Zn", -2.9, -0.11, -2.93], ["Zn", 0.13, 2.93, -2.92], ["Zn", -2.91, -2.94, -0.12], ["Zn", -2.91, 0.13, 2.95], ["Zn", 2.93, 0.13, -2.94], ["Zn", 2.92, 2.94, -0.12], ["Zn", 2.93, -2.94, 0.12], ["Zn", 0.14, -2.93, 2.94], ["Zn", 2.93, -0.12, 2.95]], "+2": [["Se", 1.44, -1.36, -1.31], ["Se", -1.35, -1.38, 1.38], ["Se", 1.44, 1.31, 1.36], ["Se", -1.46, 1.46, -1.46], ["Mg", -0.04, -2.86, -2.87], ["Mg", -0.04, 2.87, 2.86], ["Zn", 2.88, 0.08, -2.89], ["Zn", 2.89, 2.9, -0.08], ["Zn", -2.89, 0.1, 2.89], ["Zn", -2.89, -2.89, -0.09], ["Zn", 0.04, 2.9, -2.9], ["Zn", 0.09, -2.91, 2.91], ["Zn", -2.91, -0.04, -2.91], ["Zn", -2.91, 2.91, 0.04], ["Zn", 2.9, -0.1, 2.92], ["Zn", 2.9, -2.93, 0.11]], "+1": [["Se", -1.4, -1.43, 1.43], ["Se", 1.48, 1.34, 1.49], ["Se", 1.49, -1.5, -1.33], ["Se", -1.64, 1.5, -1.49], ["Zn", 2.84, 2.84, 0.0], ["Zn", 2.84, -0.01, -2.84], ["Zn", -0.08, 2.85, -2.85], ["Mg", -0.05, -2.9, -2.84], ["Mg", -0.06, 2.84, 2.9], ["Zn", -2.9, -2.91, -0.04], ["Zn", -2.9, 0.04, 2.91], ["Zn", 2.86, -0.11, 2.96], ["Zn", 0.04, -2.91, 2.92], ["Zn", -2.97, -0.05, -2.87], ["Zn", 2.88, -2.98, 0.1], ["Zn", -2.98, 2.88, 0.06]], "0": [["Se", 1.16, 1.0, 1.9], ["Se", 1.16, -1.91, -0.99], ["Se", -2.1, 1.14, -1.13], ["Se", -1.83, -1.79, 1.8], ["Zn", 2.45, -0.41, -2.47], ["Zn", -0.51, 2.45, -2.46], ["Zn", 2.46, 2.48, 0.41], ["Se", 3.81, 0.97, -0.97], ["Se", 0.95, 3.83, -1.0], ["Se", 0.95, 0.99, -3.83], ["Mg", -0.48, 2.41, 3.27], ["Mg", -0.48, -3.27, -2.41], ["Zn", 2.44, -0.52, 3.37], ["Zn", 2.44, -3.37, 0.52], ["Zn", -3.41, -0.44, -2.47], ["Zn", -3.41, 2.47, 0.44]], "-1": [["Zn", 0.2, 1.68, -1.65], ["Se", 1.23, 0.93, 1.92], ["Se", 1.24, -1.92, -0.93], ["Se", -2.19, 1.16, -1.15], ["Se", -1.8, -1.97, 1.99], ["Zn", 2.62, -0.54, -2.42], ["Zn", 2.62, 2.43, 0.56], ["Se", 1.11, 0.85, -3.76], ["Se", 1.11, 3.79, -0.82], ["Mg", -0.39, -3.37, -2.27], ["Mg", -0.4, 2.28, 3.37], ["Se", 3.91, 0.88, -0.87], ["Zn", -3.37, -0.55, -2.35], ["Zn", -3.37, 2.36, 0.56], ["Zn", 2.46, -3.41, 0.61], ["Zn", 2.45, -0.59, 3.43]]}}}, "notes": {"on all the methods": ["Charges from +3 to −1 were calculated, in a supercell of 64 atoms whose images lie 11.4 Å apart. There, at one mean-value k-point, away from Γ, VASP relaxed 82 defect structures with PBEsol, and then, with r²SCAN, the best at each charge that the defect held. A relaxation stops, often at its first step in the second functional, once it is predicted to gain under 4 meV more in the first or 8 meV in the second (16 after its first step), and that gain is counted. One that runs out of steps may have up to 50 meV left. The size correction (after Kumagai and Oba) uses a static permittivity of 9.2. Of the structures in PBEsol, 36 began from random distortions on the reported site, at charges of +3, +2, +1, 0 and −1. Where PBEsol left other forms near the best there, the lowest few were relaxed in r²SCAN too. Last, eight in PBEsol began from the best structure of a nearby charge. That stage, with its finds carried to nearby charges, lowered the first supercell's own state by 0.10 eV at −1. Since the first supercell's size can decide between close structures, three more of them, at a charge of 0, were relaxed in r²SCAN in a larger one too. No clearly lower state came of that. Each of two sites of Zn had its own search through the charges. The numbers here are for the site Zn2, on which the defect costs least in r²SCAN, to within 0.05 eV, at a charge of 0.", "The levels on the other site are only for information, and are from r²SCAN's energies in the first supercell, counted from HSE06's valence-band top. On Zn1 it costs 0.03 eV less in mid-gap, and has (+3/+2) at 0.27 eV; (+2/+1) at 0.41 eV; (+1/0) at 1.52 eV; (0/−1) at 2.32 eV.", "Only the nearest neighbours are listed, so longer bonds may be left out.", "An element's sites are numbered in the order in which the structure lists them.", "Every value leaves out spin–orbit coupling, which in r²SCAN narrows the host's gap by 0.12 eV (6%).", "The host was relaxed with its symmetry kept. On a coarser k-mesh that both codes took, VASP's gap with the supercell's PAW files differs from our DFT code's in HSE06 by −0.019 eV (−0.7%), and in DD-RSH-CAM by −0.023 eV (−0.7%).", "DD-RSH-CAM's share of exact exchange comes from the electronic permittivity in r²SCAN, and wasn't made self-consistent. Fitted to the screening in the random-phase approximation on r²SCAN's bands, its inverse range is 1.22 Å⁻¹.", "The search can still miss a lower structure. In 91 settled defects of a random sample, twelve further random starting structures at each charge that they held lowered the least energy at some Fermi level by over 0.1 eV in 11, in r²SCAN's first supercell. The median of those falls was 0.4 eV (17% of the gap), and the largest 1.9 eV. Counting unstable charges too, 27 of 424 states fell by over 0.1 eV. This record's values include no such further random structures.", "At a charge of −1, the stage with random starts replaced the search's earlier state, for a gain of under 0.5 eV. That earlier state didn't go on to any larger supercell or hybrid, where it could be the lower. ", "To scale any error here, 0.1 eV is 4% of this crystal's gap in HSE06. The tests and other runs of ours that the methods' notes cite mostly used earlier builds of the programs."], "on r²SCAN": ["Aligned by the mean electrostatic potential, HSE06's valence-band top lies 0.34 eV below r²SCAN's, and its conduction-band bottom 0.20 eV above r²SCAN's, whose gap is 1.95 eV with the supercell's settings. Unless it is said below, a deep level stays put while those edges move, so its depth changes by that edge's shift.", "With r²SCAN, VASP also relaxed the states that are stable or nearly so in a larger supercell, of 128 atoms whose images lie 16.1 Å apart, and corrected them likewise. That changed their energies by +0.14 eV at +3, +0.08 eV at +2, +0.03 eV at +1, +0.13 eV at 0 and +0.15 eV at −1. The results include those changes, while the structures and the relaxation that follows a capture are the first cell's. Any other charge takes the change of the nearest one that was repeated. Counting from the valence-band top, the first cell alone gave (+3/+2) at 0.25 eV; (+2/+1) at 0.43 eV; (+1/0) at 1.51 eV; (0/−1) at 2.00 eV.", "At a charge of +3, it has 4 Se at 2.27 Å, where Zn had 4 Se at 2.46 Å. At a charge of +2, with one unpaired electron and 84% of the atoms' spin on four Se and one P, it has 4 Se at 2.37 to 2.53 Å, where Zn had 4 Se at 2.46 Å. At a charge of +1, it has 4 Se at 2.46 to 2.68 Å, where Zn had 4 Se at 2.46 Å. At a charge of 0, with one unpaired electron and 62% of the atoms' spin on one P, it has 3 Se at 2.44 to 2.65 Å, where Zn had 4 Se at 2.46 Å (of which 1 Se is now 3.13 Å away), and lies 0.8 Å off the site. At a charge of −1, it has 1 Zn at 2.37 Å and 3 Se at 2.46 to 2.73 Å, where Zn had 4 Se at 2.46 Å (of which 1 Se is now 3.33 Å away), and lies 0.9 Å off the site, and one Zn atom has moved 1.1 Å towards the defect's site.", "These energies put the crystal 8 meV per atom above its competing phases of other formulas, which is within the functional's error, so it is taken as level with them, which narrows the chemical potentials' range or fixes them.", "At a charge of 0 the defect can capture a hole from the valence-band top, which frees 1.60 eV. The atoms then move, by 5.0 amu^½ Å in mass-weighted distance, and give 0.83 eV to phonons, so the emission peaks at 0.77 eV. Of that relaxation, 0.06 eV is the correction for the cell's size, mostly for the ions' polarisation beyond it. The motion and its forces are only those within the cell. By the forces that set off that motion, the phonons' mean energy is 12 meV, and so the Huang–Rhys factor is 71. That makes the band 0.23 eV wide at half its height in the cold, and 0.49 eV at 300 K. The two states' parabolas cross 0.18 eV up, which is the classical barrier to capture without light. Any error in HSE06's gap passes into these energies. Stiff modes rule the phonons' mean energy, so the Huang–Rhys factor is a lower bound. In our tests of an earlier version of this method in GaN, emission peaks were 0.15 to 0.9 eV too low, or 4 to 26% of its gap.", "That near the valence-band top, and at so high a charge, (+3/+2) may not lie in the gap at all, given the error of the correction for the cell's size.", "The size correction reaches 1.7 eV in the first supercell, so the energy at a charge of +3 is less sure. The level (+3/+2) lies inside r²SCAN's own valence band, and would leave the gap if it moved with that edge to HSE06's. The charge +2 is stable by only 0.09 eV, which is within this method's error, so it may not be stable at all. HSE06 often makes so wide a gap too narrow, by a few tenths of an eV or, in the widest, by over 2 eV, so levels may lie further from one edge or both than is given, and one just inside the true gap may be missed. The edges' error also passes into the formation energies of charged states, and of those with a shallow or localised carrier.", "The chemical potentials rest on energies at 0 K in r²SCAN, by our DFT code, of the elements, the host and any competing phases, each relaxed within its symmetry and searched for lower magnetic states in small cells. Those phases were picked from lists of known and predicted crystals by earlier calculations and learned potentials' estimates, so one may have been missed. Unmeasured cells that seem to be only the host with a little of the guest weren't counted."], "on HSE06": ["Our DFT code then relaxed the perfect cell and five of the defect's structures in HSE06, on the same lattice. The perfect cell's atoms hardly moved. The valence-band top and the gap of 2.50 eV are HSE06's by our DFT code for the crystal's own cell, whose atoms were relaxed likewise, but on a k-mesh and with its symmetry kept. That hardly changed the gap.", "At each structure's end our DFT code searched for a lower electronic state, with the net spin free. The atoms were held in that search, so it can miss a state that is lower only once they have moved. For the states that count it found none more than 0.03 eV lower.", "With r²SCAN, VASP also relaxed the states that are stable or nearly so in a larger supercell, of 128 atoms whose images lie 16.1 Å apart, and corrected them likewise. That changed their energies by +0.14 eV at +3, +0.08 eV at +2, +0.03 eV at +1, +0.13 eV at 0 and +0.15 eV at −1. HSE06 wasn't run in that cell, and its energies at those charges are given the same changes. Any other charge takes the change of the nearest one that was repeated.", "As the Fermi level rises through the gap, the defect's charge goes from +3 to +2, then +1, then 0, then −1. (+3/+2) lies 0.33 eV above the valence-band top and 2.17 eV below the conduction-band bottom. (+2/+1) lies 0.44 eV above the valence-band top and 2.05 eV below the conduction-band bottom. (+1/0) lies 1.68 eV above the valence-band top and 0.82 eV below the conduction-band bottom. (0/−1) lies 2.04 eV above the valence-band top and 0.45 eV below the conduction-band bottom.", "Counting from the valence-band top, the study from r²SCAN's energies, in the same gap, has (+3/+2) at 0.19 eV; (+2/+1) at 0.38 eV; (+1/0) at 1.60 eV; (0/−1) at 2.03 eV.", "At a charge of +3, it has 4 Se at 2.25 Å, where Zn had 4 Se at 2.46 Å. At a charge of +2, with one unpaired electron and 69% of the atoms' spin on three Se and one P, it has 4 Se at 2.34 to 2.52 Å, where Zn had 4 Se at 2.46 Å. At a charge of +1, it has 4 Se at 2.41 to 2.68 Å, where Zn had 4 Se at 2.46 Å. At a charge of 0, with one unpaired electron and 59% of the atoms' spin on one P, it has 3 Se at 2.41 to 2.61 Å, where Zn had 4 Se at 2.46 Å (of which 1 Se is now 3.06 Å away), and lies 0.8 Å off the site. At a charge of −1, it has 1 Zn at 2.40 Å and 3 Se at 2.43 to 2.74 Å, where Zn had 4 Se at 2.46 Å (of which 1 Se is now 3.29 Å away), and lies 0.8 Å off the site, and one Zn atom has moved 1.1 Å towards the defect's site.", "The defect's own relaxation in HSE06 gained 0.02 eV at +3, 0.02 eV at +2, 0.04 eV at +1, 0.02 eV at 0 and 0.02 eV at −1.", "At a charge of 0 the defect can capture a hole from the valence-band top, which frees 1.68 eV. The atoms then move, by 5.0 amu^½ Å in mass-weighted distance, and give 0.95 eV to phonons, so the emission peaks at 0.73 eV. Of that relaxation, 0.07 eV is the correction for the cell's size, mostly for the ions' polarisation beyond it. The motion and its forces are only those within the cell. By the forces that set off that motion, the phonons' mean energy is 13 meV, and so the Huang–Rhys factor is 73. That makes the band 0.26 eV wide at half its height in the cold, and 0.53 eV at 300 K. The two states' parabolas cross 0.14 eV up, which is the classical barrier to capture without light. Any error in HSE06's gap passes into these energies. Stiff modes rule the phonons' mean energy, so the Huang–Rhys factor is a lower bound. This hybrid's light, as it's calculated here, wasn't checked against measurement.", "The charge +2 is stable by only 0.05 eV, which is within this method's error, so it may not be stable at all. HSE06 often makes so wide a gap too narrow, by a few tenths of an eV or, in the widest, by over 2 eV, so levels may lie further from one edge or both than is given, and one just inside the true gap may be missed.", "The search can miss holes that are trapped on separate anions, and the hybrid was given a further start for them only where its notes say so, on one choice of atoms. So a state with several holes may lie lower than any here, by some tenths of an eV or more, which would move or add levels on the valence band's side."], "on DD-RSH-CAM": ["Our DFT code then relaxed the perfect cell and five of the defect's structures in DD-RSH-CAM, on the same lattice. The perfect cell's atoms moved by up to 0.01 Å, which gained 0.02 eV, and the defect's structures were given the same moves beforehand. The valence-band top and the gap of 3.20 eV are DD-RSH-CAM's by our DFT code for the crystal's own cell, whose atoms were relaxed likewise, but on a k-mesh and with its symmetry kept. That hardly changed the gap. DD-RSH-CAM's share of exact exchange falls from 100% at short range to 16% at long range, which is the inverse of the crystal's electronic permittivity, and is half way between at 0.4 Å.", "At each structure's end our DFT code searched for a lower electronic state, with the net spin free. The atoms were held in that search, so it can miss a state that is lower only once they have moved. For the states that count it found none more than 0.03 eV lower.", "With r²SCAN, VASP also relaxed the states that are stable or nearly so in a larger supercell, of 128 atoms whose images lie 16.1 Å apart, and corrected them likewise. That changed their energies by +0.14 eV at +3, +0.08 eV at +2, +0.03 eV at +1, +0.13 eV at 0 and +0.15 eV at −1. DD-RSH-CAM wasn't run in that cell, and its energies at those charges are given the same changes. Any other charge takes the change of the nearest one that was repeated.", "As the Fermi level rises through the gap, the defect's charge goes from +3 to +2, then +1, then 0, then −1. (+3/+2) lies 0.68 eV above the valence-band top and 2.52 eV below the conduction-band bottom. (+2/+1) lies 0.81 eV above the valence-band top and 2.39 eV below the conduction-band bottom. (+1/0) lies 2.03 eV above the valence-band top and 1.18 eV below the conduction-band bottom. (0/−1) lies 2.49 eV above the valence-band top and 0.72 eV below the conduction-band bottom.", "Counting from the valence-band top, the study from r²SCAN's energies, in HSE06's gap of 2.5 eV, has (+3/+2) at 0.19 eV; (+2/+1) at 0.38 eV; (+1/0) at 1.60 eV; (0/−1) at 2.03 eV. That puts (+3/+2) 2.30 eV, (+2/+1) 2.12 eV, (+1/0) 0.90 eV and (0/−1) 0.47 eV below HSE06's conduction-band bottom.", "At a charge of +3, it has 4 Se at 2.24 Å, where Zn had 4 Se at 2.46 Å. At a charge of +2, with one unpaired electron and 70% of the atoms' spin on three Se and one P, it has 4 Se at 2.32 to 2.52 Å, where Zn had 4 Se at 2.46 Å. At a charge of +1, it has 4 Se at 2.40 to 2.65 Å, where Zn had 4 Se at 2.46 Å. At a charge of 0, with one unpaired electron and 60% of the atoms' spin on one P, it has 3 Se at 2.41 to 2.62 Å, where Zn had 4 Se at 2.46 Å (of which 1 Se is now 3.06 Å away), and lies 0.8 Å off the site. At a charge of −1, it has 3 Se at 2.42 to 2.72 Å and 1 Zn at 2.43 Å, where Zn had 4 Se at 2.46 Å (of which 1 Se is now 3.27 Å away), and lies 0.9 Å off the site, and one Zn atom has moved 1.0 Å towards the defect's site.", "The defect's own relaxation in DD-RSH-CAM gained 0.03 eV at +3, 0.05 eV at +2, 0.06 eV at +1, 0.04 eV at 0 and 0.06 eV at −1.", "At a charge of 0 the defect can capture a hole from the valence-band top, which frees 2.03 eV. The atoms then move, by 5.0 amu^½ Å in mass-weighted distance, and give 1.00 eV to phonons, so the emission peaks at 1.03 eV. Of that relaxation, 0.07 eV is the correction for the cell's size, mostly for the ions' polarisation beyond it. The motion and its forces are only those within the cell. By the forces that set off that motion, the phonons' mean energy is 13 meV, and so the Huang–Rhys factor is 75. That makes the band 0.27 eV wide at half its height in the cold, and 0.54 eV at 300 K. The two states' parabolas cross 0.26 eV up, which is the classical barrier to capture without light. Any error in DD-RSH-CAM's gap passes into these energies. Stiff modes rule the phonons' mean energy, so the Huang–Rhys factor is a lower bound. This hybrid's light, as it's calculated here, wasn't checked against measurement.", "The charge +2 is stable by only 0.07 eV, which is within this method's error, so it may not be stable at all.", "The search can miss holes that are trapped on separate anions, and the hybrid was given a further start for them only where its notes say so, on one choice of atoms. So a state with several holes may lie lower than any here, by some tenths of an eV or more, which would move or add levels on the valence band's side."]}, "run_times": ["HSE06 single point, with a search for lower states, in our DFT code, 2 runs (64 atoms): 235 to 306 s each on 8 vCPUs (AMD EPYC, Intel Xeon).", "HSE06 relaxation, with a search for lower states, in our DFT code, 6 runs (64 atoms): 91 to 541 s each on 8 vCPUs (AMD EPYC).", "HSE06 band edges of the host in our DFT code (16 atoms): 20 s on 16 vCPUs (AMD EPYC).", "HSE06 relaxation of the host's own cell in our DFT code (16 atoms): 105 s on 8 vCPUs (Intel Xeon).", "HSE06 band edges of the host in our DFT code (16 atoms): 64 s on 8 vCPUs (AMD EPYC).", "DD-RSH-CAM single point, with a search for lower states, in our DFT code, 2 runs (64 atoms): 147 to 280 s each on 8 vCPUs (AMD EPYC).", "DD-RSH-CAM relaxation, with a search for lower states, in our DFT code, 6 runs (64 atoms): 210 to 919 s each on 8 vCPUs (AMD EPYC, Intel Xeon).", "DD-RSH-CAM band edges of the host in our DFT code (16 atoms): 48 s on 16 vCPUs (AMD EPYC).", "DD-RSH-CAM relaxation of the host's own cell in our DFT code (16 atoms): 224 s on 8 vCPUs (Intel Xeon).", "DD-RSH-CAM band edges of the host in our DFT code (16 atoms): 260 s on 8 vCPUs (Intel Xeon).", "HSE06 single point of a reference in our DFT code, 2 runs (2 to 4 atoms): 9 to 15 s each on 8 vCPUs (AMD EPYC).", "r²SCAN single point, with a search for lower states, in our DFT code, 6 runs (64 atoms): 57 to 292 s each on 8 vCPUs (AMD EPYC, Intel Xeon).", "r²SCAN single point of a reference in our DFT code, 2 runs (2 to 4 atoms): 4 s each on 8 vCPUs (AMD EPYC).", "G₀W₀ of the host in our DFT code (16 atoms): 23 s on 16 vCPUs (AMD EPYC).", "G₀W₀ of a doped supercell in our DFT code, 3 runs (64 atoms): 152 to 228 s each on 16 vCPUs (AMD EPYC, Intel Xeon)."]}